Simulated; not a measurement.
{"formula": "PtRhTe4", "space_group": "P2/m", "property": "surface energy and work function", "of": {"face": "(1 0 -1)", "terminations": ["Te, with Pt at 0.34 Å beneath it as cut", "Te, with Rh at 0.38 Å beneath it as cut"]}, "method": {"name": "r²SCAN+rVV10 on a slab", "program": "dft", "known_error": "In our r²SCAN tests, work functions were 0.2 eV too low on average and up to 0.7 (37 faces of 16 crystals), and five elements' mean surface energies within 21% of measurement; compounds' are untested."}, "notes": ["The surface stress is rough: in our test on one face of a metal, it went from 0.8 to 1.9 N/m with the mesh and the thickness.", "Layers, chains or molecules can stay where the learned potential left them, with forces under the limit, so the outer atoms' moves are unsure.", "The cut breaks 2.9 Pt–Te (2.70 Å) and 2.9 Rh–Te (2.64 Å) bonds per nm², for the two new faces together.", "The slab's two sides differ, so its energy and stress are their means, and any pair of numbers is in the order of the terminations.", "The slab is bare and stoichiometric. A learned potential (PET-OMat) chose its cut and starting positions, from which r²SCAN+rVV10 relaxed it, with its middle held. A reconstruction may have been missed, and no other thickness was tried.", "The values leave out spin–orbit coupling."], "structure": {"cell": {"a": 5.298, "b": 3.998, "c": 6.935, "beta": 90.03}, "sites": [["Pt", "1a", 0, 0, 0], ["Rh", "1f", 0, 0.5, 0.5], ["Te", "2m", 0.2531, 0, 0.6621], ["Te", "2n", 0.2533, 0.5, 0.172]], "relaxed_in": "r²SCAN+rVV10", "starting_structure": "a calculated one from the Alexandria database", "slab": {"atoms": 24, "thickness_A": 16.8, "surface_cell": {"a": 4.0, "b": 8.73, "gamma": 90.0}}}, "values": {"mean_surface_energy_J_per_m2": 0.69, "work_function_eV": [5.18, 5.05], "mean_tensile_surface_stress_averaged_over_directions_N_per_m": 0.7, "outer_atoms_move_out_from_slab_middle_A": [{"Te": 0.01}, {"Te": 0.02}]}, "ground_state": {"method": "r²SCAN+rVV10", "program": "dft", "energy_above_hull_meV_per_atom": 2, "magnetic_order": "none"}, "run_times": {"this_property": ["The learned potential PET-OMat, first guess at the structure, which DFT may not use (6 atoms): 10 s on 4 vCPUs (AMD EPYC).", "The learned potential PET-OMat, screening and relaxations of candidate slabs, 2 runs (at most 112 atoms): 82 s (1 face) and 2.9 min (13 faces) on 16 vCPUs (AMD EPYC).", "r²SCAN+rVV10 relaxation in a fixed cell, 2 runs (cell with vacuum, 5 steps): 59 s (18 atoms, 60 k-points) and 1.9 min (24 atoms, 50 k-points) on 16 vCPUs (Intel Xeon).", "r²SCAN+rVV10 single point, 4 runs: from 9 s (6 atoms, 1,568 k-points) to 70 s (24 atoms, 98 k-points, cell with vacuum) on 16 vCPUs, summing to 2.2 min.", "Together these used 2.5 vCPU-hours.", "These runs were for 2 cuts of its faces together."]}}